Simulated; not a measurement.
{"title": "Solution and diffusion of Br in amorphous Ta₄N₅", "host": "amorphous Ta₄N₅", "guest": "Br", "method": "Plane-wave PAW DFT in VASP 6.6.1, as means over periodic cells of 100 to 120 atoms that learned potentials quenched. The learned potential PET-MAD-S 1.6 mapped the guest's sites and hops. r²SCAN chose among them, and relaxed the lowest site and the highest saddle. PBEsol and RPBE are single points on those structures, scaled to their own volumes of the host, and may themselves prefer others. The searches, relaxations and vibrations used 400 eV, the k-point (¼, ¼, ¼), Gaussian smearing of 0.15 eV and, for most elements, cheaper PAW files. The final single points used 500 eV, a shifted 2×2×2 mesh and smearing of 0.1 eV, extrapolated to none, with the files N_GW_new, Br_GW, Ta_pv. Atoms were moved without spin. r²SCAN's final run was repeated from starting moments for the glass alone, and for another structure if that or a rough test of its own gained over 0.01 eV. The lower counts, and the other methods have no spin. r²SCAN favours moments, so a few μB in a cell needn't mean that the real glass is magnetic. The potential's own forces on the glass alone were subtracted from it, and we added weak springs against the glass's rearrangements, which it puts too low. Sites and tops were ranked by DFT's single points, less the potential's estimate of their further relaxation, and it also chose the steps of DFT's relaxations. The highest saddle was converged on DFT's forces, has a negative curvature along its mode, and was relaxed to both sides. The energies of the other sites and tops are r²SCAN's single points at structures that the potential relaxed, and so are too high, and can lie over the converged saddle. The chain's neighbours and jumps are all the potential's, and its sample of places is spread evenly over the potential's ranking.", "lab_check": "This sort of case hasn't been checked against measurements. For H in metallic glasses, the same calculation mostly gave barriers that were too high, by 30 to 80%, and too low a D.", "known_errors": "Six cells with H, O or F were repeated in r²SCAN in four ways: on a 3×3×3 mesh, at 600 eV with more exact PAW files, relaxed on the final settings, and in a second program (our DFT code). The activation energy of diffusion moved by at most 0.08 eV or 6%, and the solution energy by at most 0.03 eV or 14% for H, and 0.11 eV or 3% for O and F. The search can err by more. A harder map, from another seed, changed neither energy in three cells with H. In six with O or F it left the solution energy alone, and changed the activation energy by −7 to +3%, or once by −13% through a fall of the glass's own. In three with Cl it moved the solution energy by −0.9 to +0.2 eV (up to 70%), and the activation energy by −8 to +39%. Relaxing four more sites in DFT gave a lower total energy in 2 of 12 cells with O or F, by 8 and 24% of the activation energy, perhaps through falls of the glass's own. No other guest had these tests. They came before a further search, with the guest in each host atom's place, which a cell names if it had it. Between the cells of one glass, the activation energy of diffusion has a standard deviation of about 15%. The solution energy's is 0.06 eV for H in alloys and 0.2 eV in nitrides and carbides (of a typical 0.4 eV), 0.2 to 0.3 eV for N, O and F (about 10%), 0.3 to 0.4 eV for B, C and Cl (35 to 50%), and 0.2, 0.45 and 0.7 eV for He, S and Ar (about 20%). Br's is 0.7 eV, as large as its typical value. A smaller difference between two hosts may be chance.", "the_host": {"cells": "3 periodic cells with no surface, chosen from four or five for a low energy and no strong Bragg peak, though so small a cell can be partly ordered or demixed. Learned potentials quenched them from the melt (NEP89, under 1 GPa, at about 600 K/ps), with springs to keep hot anions from pairing. The learned PET-MAD-S 1.6 annealed each briefly and kept whichever of 330 or more local disturbances, swaps of unlike atoms among them, lowered it, and r²SCAN relaxed it to about zero stress, in our DFT code, which also gave its density and modulus. Such a glass can still settle further, and a deposited film can be more porous, less pure or crystalline.", "atoms_in_a_cell": {"N": 65, "Ta": 52}, "density_g_cm3": 12.26, "rough_bulk_modulus_GPa": 240.0}, "definitions": "The guest is one added, neutral atom in a cell of fixed size. No atom is taken out, so a slow reaction with the film could end lower. Its solution energy is that of the lowest site found, over the glass and one atom's share of Br₂ gas, in the same method. The activation energy of permeation is that of the highest saddle on the lowest chain of hops found that repeats without end, in whichever direction is easiest, from the same zero, and can be negative. That of diffusion is the difference of the two. Both are for a dilute guest that has found the lowest site, with no pores, surfaces or other guests, and none of the three includes vibrations. A chain restores the glass once in each period, so any easier way that leaves it changed, as by trading places with its atoms, is missed. Sites at which the potential shows that the glass has had a fall of its own aren't used. Where DFT still finds that the glass's moves at the site or the saddle lower it without the guest, that energy counts from the lower glass. The guest's own damage can hide such a fall, and none is taken out of the total energies of the chain and the other places. Vibrations are the guest's own, harmonic, with the host held, and at the saddle the two highest count. All three can be real there, since the unstable mode also moves the host. A zero-point term is to be added to its energy. D can be off by several orders of magnitude, and by most when cold. It's the chain's mean squared jump times the quantum harmonic rate from the lowest site over the highest saddle, with no tunnelling, no other sites filled and no other saddles. Its mean over the cells is geometric. A partial volume comes from the rise in pressure and the host's rough bulk modulus, and so does the estimated change at a relaxed volume, which isn't included in any value. Neighbours are at most 15% farther than the nearest atom, or 28% once each distance is divided by the sum of the two covalent radii. atoms_near gives the x, y and z from the guest, in Å, of the atoms within 3.4 Å. Charges are Bader's.", "means_over_the_cells": {"solution_energy_eV": {"PBEsol": -0.6, "RPBE": 0.25}, "activation_energy_of_permeation_eV": {"r²SCAN": 4.64, "PBEsol": 3.94, "RPBE": 4.72}, "activation_energy_of_diffusion_eV": {"r²SCAN": 5.28, "PBEsol": 4.73, "RPBE": 4.72}, "zero-point_terms_eV": {"r²SCAN": {"solution_energy": 0.02, "activation_energy_of_permeation": 0.02, "activation_energy_of_diffusion": 0.0}}, "log10_of_D_in_m²_per_s": {"25 °C": {"r²SCAN": -96.5, "PBEsol": -87.3, "RPBE": -87.1, "spread": 9.4}, "100 °C": {"r²SCAN": -78.6, "PBEsol": -71.2, "RPBE": -71.0, "spread": 7.5}, "400 °C": {"r²SCAN": -46.8, "PBEsol": -42.7, "RPBE": -42.6, "spread": 4.2}}, "log10_of_the_ideal_gas's_pressure_in_bar_that_half_fills_the_lowest_site": {"25 °C": {"r²SCAN": -1.2, "PBEsol": -10.2, "RPBE": 18.6, "spread": 28.8}, "100 °C": {"r²SCAN": 1.0, "PBEsol": -6.3, "RPBE": 16.7, "spread": 23.0}, "400 °C": {"r²SCAN": 4.6, "PBEsol": 0.6, "RPBE": 13.4, "spread": 12.8}}}, "methods_agree_on_the_sign_of": {"solution_energy": false, "activation_energy_of_permeation": true}, "methods'_spread_as_a_%_of_the_activation_energy_of_diffusion": 11, "by_cell": {"cell 1": {"search": "On the potential, 220 starts, 100 shakes of the lower sites and 564 rough paths gave sites at 93 places over 1 Å apart, and 32 saddles. No saddles were found to join 8 of the paths that were refined, which count by their highest points. In its further search for the lowest site, 1610 starts had the guest in a host atom's place, and that atom in a hole beside it.", "solution_energy_eV": {"PBEsol": -0.95, "RPBE": 0.0}, "activation_energy_of_permeation_eV": {"r²SCAN": 4.46, "PBEsol": 3.86, "RPBE": 4.7}, "activation_energy_of_diffusion_eV": {"r²SCAN": 5.32, "PBEsol": 4.81, "RPBE": 4.7}, "r²SCAN": {"lowest_site": {"neighbours_Å": "Ta 2.51, Ta 2.81, Ta 2.83, N 2.83, N 2.87, N 2.89, Ta 3.00", "charge_e": -0.62, "cell's_moment_μB": {"with_the_guest": 0.0, "glass_alone": 0.0}, "wavenumbers_per_cm": "148, 152, 223", "partial_volume_Å³": 13.2, "estimated_change_at_a_relaxed_volume_eV": -0.16, "host's_largest_move_Å": "Ta 4.51", "without_the_guest": "the glass relaxes to another state, at +0.41 eV on the searches' settings", "atoms_near": "Ta 2.09 -0.63 -1.25; Ta 1.61 1.99 1.17; Ta -0.44 2.66 -0.85; N -2.76 -0.51 -0.40; N -0.41 2.57 1.21; N 1.16 0.37 2.62; Ta -0.22 -1.15 2.77; N -1.56 1.48 -2.20; N -0.46 -3.07 -0.62; N 1.22 -2.30 1.82; N -1.69 -2.17 1.64; N -1.71 0.25 2.78; N 0.78 -0.96 -3.11"}, "highest_saddle": {"neighbours_Å": "N 2.39, Ta 2.46, N 2.47, N 2.54, N 2.57, Ta 2.62, Ta 2.67, Ta 3.00", "charge_e": -0.48, "cell's_moment_μB": {"with_the_guest": 0.0, "glass_alone": 0.0}, "wavenumbers_per_cm": "56, 225, 291", "partial_volume_Å³": 16.7, "estimated_change_at_a_relaxed_volume_eV": -0.23, "host's_largest_move_Å": "N 0.84", "without_the_guest": "the glass relaxes back", "atoms_near": "N -0.92 1.96 -1.00; Ta 1.62 -1.14 1.47; N 1.22 0.91 1.95; N 1.54 -1.82 -0.90; N -2.56 -0.25 -0.12; Ta 0.07 2.51 0.75; Ta -1.71 0.23 -2.03; N -0.81 -1.75 -2.28; Ta -2.35 -0.50 1.81; N 0.29 -2.89 1.23; Ta -0.13 -3.12 -0.83; Ta 1.11 -1.11 -2.86; N -1.66 1.26 2.63; N 1.96 2.73 -0.21"}, "total_energies_over_the_lowest_site's_on_the_searches'_settings_eV": {"an_even_sample_of_the_places": [["6 N, 6 Ta", 2.73], ["3 N, 6 Ta", 3.23], ["5 N, 5 Ta", 3.51], ["5 N, 6 Ta", 4.52], ["8 N, 5 Ta", 4.74], ["5 N, 5 Ta", 4.86], ["5 N, 6 Ta", 6.16], ["4 N, 5 Ta", 5.62], ["3 N, 5 Ta", 6.12], ["4 N, 5 Ta", 7.21]], "one_period_of_the_chain": [{"from": "5 N, 4 Ta", "site_eV": 5.18, "jump_Å": 2.8, "through": "4 N, 5 Ta", "converged_saddle_eV": 5.38}, {"from": "4 N, 6 Ta", "site_eV": 3.13, "jump_Å": 1.2, "saddle": "none on the potential"}, {"from": "4 N, 6 Ta", "site_eV": 3.61, "jump_Å": 0.3, "through": "5 N, 7 Ta", "top_eV": 3.58}, {"from": "6 N, 6 Ta", "site_eV": 3.34, "jump_Å": 0.0, "through": "5 N, 6 Ta", "top_eV": 3.41}, {"from": "5 N, 6 Ta", "site_eV": 3.43, "jump_Å": 1.2, "through": "7 N, 5 Ta", "top_eV": 5.09}, {"from": "6 N, 4 Ta", "site_eV": 4.99, "jump_Å": 0.2, "through": "6 N, 4 Ta", "top_eV": 4.97}, {"from": "6 N, 3 Ta", "site_eV": 4.97, "jump_Å": 3.4, "through": "5 N, 8 Ta", "rough_path's_top_eV": 5.34}, {"from": "5 N, 4 Ta", "site_eV": 2.48, "jump_Å": 0.2, "through": "3 N, 4 Ta", "top_eV": 2.42}, {"from": "2 N, 4 Ta", "site_eV": 2.28, "jump_Å": 1.5, "through": "4 N, 4 Ta", "rough_path's_top_eV": 4.57}, {"from": "3 N, 6 Ta", "site_eV": 3.23, "jump_Å": 2.4, "through": "2 N, 5 Ta", "top_eV": 5.31}, {"from": "3 N, 4 Ta", "site_eV": 4.86, "jump_Å": 1.4, "through": "5 N, 4 Ta", "top_eV": 5.12}, {"from": "4 N, 4 Ta", "site_eV": 4.64, "jump_Å": 0.4, "through": "3 N, 4 Ta", "top_eV": 4.63}, {"from": "3 N, 5 Ta", "site_eV": 4.43, "jump_Å": 0.2, "through": "3 N, 5 Ta", "top_eV": 4.53}, {"from": "2 N, 5 Ta", "site_eV": 4.17, "jump_Å": 0.7, "through": "3 N, 5 Ta", "top_eV": 5.49}, {"from": "4 N, 5 Ta", "site_eV": 5.41, "jump_Å": 1.0, "through": "6 N, 4 Ta", "top_eV": 5.6}, {"from": "6 N, 4 Ta", "site_eV": 5.36, "jump_Å": 0.4, "through": "6 N, 4 Ta", "top_eV": 5.47}]}}}, "cell 2": {"search": "On the potential, 220 starts, 100 shakes of the lower sites and 631 rough paths gave sites at 101 places over 1 Å apart, and 33 saddles. No saddles were found to join 11 of the paths that were refined, which count by their highest points. In its further search for the lowest site, 1584 starts had the guest in a host atom's place, and that atom in a hole beside it.", "solution_energy_eV": {"PBEsol": -0.64, "RPBE": 0.0}, "activation_energy_of_permeation_eV": {"r²SCAN": 4.82, "PBEsol": 4.01, "RPBE": 4.73}, "activation_energy_of_diffusion_eV": {"r²SCAN": 5.23, "PBEsol": 4.66, "RPBE": 4.74}, "r²SCAN": {"lowest_site": {"neighbours_Å": "Ta 2.64, Ta 2.76, N 2.96, Ta 2.98, N 3.00, Ta 3.10", "charge_e": -0.61, "cell's_moment_μB": {"with_the_guest": 0.0, "glass_alone": 0.0}, "wavenumbers_per_cm": "127, 148, 196", "partial_volume_Å³": 21.2, "estimated_change_at_a_relaxed_volume_eV": -0.35, "host's_largest_move_Å": "N 2.86", "without_the_guest": "the glass relaxes to another state, at +1.19 eV on the searches' settings", "atoms_near": "Ta 0.88 2.11 1.31; Ta -1.27 0.40 -2.42; N -1.81 -2.35 0.09; Ta 2.54 -1.55 0.12; N 2.63 1.37 0.41; N 1.12 -2.76 -0.73; N 0.39 -0.71 -2.96; N -2.47 1.52 -1.09; Ta -1.74 -1.59 2.02; N 2.07 -1.22 2.00; N -2.89 -0.03 1.39; N -0.74 2.05 2.47; N -0.77 -0.40 3.19; N 0.19 3.07 -1.34"}, "highest_saddle": {"neighbours_Å": "N 2.26, Ta 2.44, Ta 2.51, Ta 2.57, N 2.59, Ta 2.90, Ta 2.93", "charge_e": -0.52, "cell's_moment_μB": {"with_the_guest": 0.0, "glass_alone": 0.0}, "wavenumbers_per_cm": "181, 235, 296", "partial_volume_Å³": 21.5, "estimated_change_at_a_relaxed_volume_eV": -0.36, "host's_largest_move_Å": "N 1.26", "without_the_guest": "the glass relaxes to another state, at +0.26 eV on the searches' settings", "atoms_near": "N -0.26 -1.99 1.02; Ta 0.20 2.39 0.43; Ta 0.90 0.36 -2.31; Ta 1.77 -1.77 0.60; N -1.66 1.82 -0.80; N 2.38 -0.28 -1.03; N 0.55 1.51 2.33; Ta -2.34 -0.11 -1.72; Ta -2.63 1.06 0.75; N -2.93 -0.95 0.06; N -1.89 0.30 2.54; N 2.70 -0.45 1.84; N 2.31 2.32 0.43; N 1.20 2.17 -2.26; Ta -0.22 -0.54 3.33"}, "total_energies_over_the_lowest_site's_on_the_searches'_settings_eV": {"an_even_sample_of_the_places": [["6 N, 6 Ta", 2.14], ["4 N, 6 Ta", 3.79], ["5 N, 7 Ta", 4.75], ["5 N, 5 Ta", 3.95], ["3 N, 4 Ta", 4.41], ["4 N, 5 Ta", 4.14], ["5 N, 5 Ta", 5.42], ["6 N, 7 Ta", 6.18], ["4 N, 5 Ta", 6.18], ["1 N, 5 Ta", 8.24]], "one_period_of_the_chain": [{"from": "3 N, 5 Ta", "site_eV": 5.62, "jump_Å": 1.1, "through": "2 N, 5 Ta", "converged_saddle_eV": 5.37}, {"from": "3 N, 5 Ta", "site_eV": 5.88, "jump_Å": 2.1, "through": "3 N, 5 Ta", "converged_saddle_eV": 2.25}, {"from": "6 N, 6 Ta", "site_eV": 2.36, "jump_Å": 3.7, "through": "3 N, 3 Ta", "rough_path's_top_eV": 5.08}, {"from": "4 N, 6 Ta", "site_eV": 2.92, "jump_Å": 1.7, "through": "4 N, 4 Ta", "top_eV": 3.38}, {"from": "4 N, 6 Ta", "site_eV": 2.23, "jump_Å": 0.8, "through": "3 N, 6 Ta", "rough_path's_top_eV": 4.95}, {"from": "6 N, 7 Ta", "site_eV": 3.64, "jump_Å": 0.9, "through": "5 N, 6 Ta", "top_eV": 4.02}, {"from": "5 N, 5 Ta", "site_eV": 3.31, "jump_Å": 0.5, "through": "3 N, 5 Ta", "top_eV": 3.33}, {"from": "2 N, 4 Ta", "site_eV": 2.69, "jump_Å": 0.8, "through": "2 N, 4 Ta", "top_eV": 2.62}, {"from": "1 N, 6 Ta", "site_eV": 2.1, "jump_Å": 0.0, "through": "1 N, 6 Ta", "top_eV": 2.16}, {"from": "1 N, 6 Ta", "site_eV": 2.17, "jump_Å": 0.1, "through": "1 N, 6 Ta", "top_eV": 2.38}, {"from": "2 N, 6 Ta", "site_eV": 1.34, "jump_Å": 0.2, "through": "3 N, 6 Ta", "top_eV": 2.06}, {"from": "3 N, 6 Ta", "site_eV": 1.83, "jump_Å": 1.1, "through": "3 N, 4 Ta", "top_eV": 2.65}, {"from": "2 N, 4 Ta", "site_eV": 2.8, "jump_Å": 3.7, "through": "4 N, 5 Ta", "rough_path's_top_eV": 5.4}, {"from": "5 N, 5 Ta", "site_eV": 3.6, "jump_Å": 0.8, "through": "4 N, 4 Ta", "rough_path's_top_eV": 4.33}, {"from": "3 N, 3 Ta", "site_eV": 4.38, "jump_Å": 0.5, "through": "3 N, 3 Ta", "top_eV": 4.36}, {"from": "4 N, 4 Ta", "site_eV": 3.92, "jump_Å": 2.8, "through": "1 N, 3 Ta", "top_eV": 4.91}, {"from": "5 N, 5 Ta", "site_eV": 3.95, "jump_Å": 0.0, "saddle": "none on the potential"}, {"from": "5 N, 5 Ta", "site_eV": 3.97, "jump_Å": 1.9, "through": "5 N, 6 Ta", "top_eV": 4.98}, {"from": "3 N, 6 Ta", "site_eV": 2.46, "jump_Å": 0.8, "through": "3 N, 6 Ta", "top_eV": 2.73}, {"from": "5 N, 6 Ta", "site_eV": 1.06, "jump_Å": 0.0, "through": "5 N, 6 Ta", "top_eV": 2.84}, {"from": "5 N, 6 Ta", "site_eV": 2.04, "jump_Å": 3.6, "through": "2 N, 4 Ta", "top_eV": 5.86}, {"from": "3 N, 4 Ta", "site_eV": 3.77, "jump_Å": 1.0, "through": "4 N, 6 Ta", "converged_saddle_eV": 5.29}]}}}, "cell 3": {"search": "On the potential, 220 starts, 100 shakes of the lower sites and 642 rough paths gave sites at 86 places over 1 Å apart, and 21 saddles. No saddles were found to join 10 of the paths that were refined, which count by their highest points. In its further search for the lowest site, 1578 starts had the guest in a host atom's place, and that atom in a hole beside it.", "solution_energy_eV": {"PBEsol": -0.22, "RPBE": 0.75}, "no_activation_energy": "DFT converged no saddle at the highest top of the lowest chain. r²SCAN's single point at the potential's structure for that top lies 5.04 eV over the lowest site, in total energy on the searches' settings.", "r²SCAN": {"lowest_site": {"neighbours_Å": "Ta 2.61, Ta 2.75, N 2.82, Ta 2.87, Ta 2.93, N 2.94, Ta 3.00, Ta 3.28", "charge_e": -0.68, "cell's_moment_μB": {"with_the_guest": 0.0, "glass_alone": 0.0}, "wavenumbers_per_cm": "131, 158, 210", "partial_volume_Å³": 13.2, "estimated_change_at_a_relaxed_volume_eV": -0.15, "host's_largest_move_Å": "N 2.19", "without_the_guest": "the glass relaxes to another state, at +0.84 eV on the searches' settings", "atoms_near": "Ta -1.40 -1.91 1.11; Ta 0.32 2.42 1.27; N 0.87 1.24 -2.38; Ta 0.86 -0.24 2.73; Ta 2.55 0.73 -1.23; N 2.58 -1.23 -0.71; Ta 1.23 -2.73 0.05; N 0.59 -2.17 2.02; N 1.84 2.40 -0.20; N -2.90 -0.39 0.81; N -0.81 -2.96 -0.55; N -2.32 0.40 -2.18; Ta -2.22 1.07 2.16; N -0.42 1.39 2.96; Ta -3.09 1.22 -0.65"}, "total_energies_over_the_lowest_site's_on_the_searches'_settings_eV": {"an_even_sample_of_the_places": [["7 N, 6 Ta", 2.05], ["4 N, 5 Ta", 2.42], ["6 N, 6 Ta", 2.74], ["3 N, 5 Ta", 3.24], ["6 N, 7 Ta", 3.88], ["3 N, 5 Ta", 4.19], ["3 N, 5 Ta", 4.55], ["4 N, 5 Ta", 5.36], ["3 N, 6 Ta", 6.0], ["2 N, 6 Ta", 7.36]]}}}}, "doubts": ["Some of these results are doubtful; see the notes after them."], "notes_on_the_results": {"doubts": ["In cell 1, at the lowest site one of the host's Ta atoms has moved 4.5 Å, to another place. The search can miss lower sites of that sort, and the way to this one wasn't calculated.", "In cell 2, the guest at another site set off a fall of the glass's own, of 0.44 eV in r²SCAN on the searches' settings, so this cell isn't fully settled. Counted from that lower glass, the site was less deep. That glass's own saddles weren't calculated, so the activation energies are unsure by about as much as the fall.", "In cell 2, at the lowest site one of the host's N atoms has moved 2.9 Å, to another place. The search can miss lower sites of that sort, and the way to this one wasn't calculated.", "In cell 2, the motion across the highest saddle is chiefly that of the host's atoms, so the guest's own vibrations give a poor prefactor.", "In cell 3, at the lowest site one of the host's N atoms has moved 2.2 Å, to another place. The search can miss lower sites of that sort, and the way to this one wasn't calculated.", "The mean activation energies are over only 2 of the 3 cells."]}, "run_times": ["r²SCAN relaxation of the glass alone, in VASP, 3 runs (117 atoms): 453 to 681 s each on 16 vCPUs (AMD EPYC, Intel Xeon).", "a map of the guest's sites and hops on the learned potential PET-MAD-S 1.6, 3 runs (118 atoms): 4,953 to 5,419 s each on 32 vCPUs (Intel Xeon).", "r²SCAN single points, relaxations and vibrations at the guest's sites, in VASP, 7 runs (118 atoms): 561 to 2,706 s each on 32 vCPUs (AMD EPYC, Intel Xeon).", "final r²SCAN single point without spin, in VASP, 13 runs (117 to 118 atoms): 628 to 1,364 s each on 32 vCPUs (AMD EPYC, Intel Xeon).", "final r²SCAN single point with spin, in VASP, 3 runs (117 atoms): 1,944 to 2,200 s each on 32 vCPUs (AMD EPYC, Intel Xeon).", "r²SCAN single points with and without spin, in VASP, 10 runs (117 to 118 atoms): 365 to 658 s each on 16 vCPUs (AMD EPYC, Intel Xeon).", "final PBEsol single point without spin, in VASP, 13 runs (117 to 118 atoms): 320 to 668 s each on 32 vCPUs (AMD EPYC, Intel Xeon).", "final RPBE single point without spin, in VASP, 13 runs (117 to 118 atoms): 327 to 580 s each on 32 vCPUs (AMD EPYC, Intel Xeon).", "r²SCAN relaxation of the glass with its guest taken out, in VASP, 33 runs (117 atoms): 437 to 1,785 s each on 16 vCPUs (AMD EPYC, Intel Xeon).", "r²SCAN single points, saddles and vibrations along the guest's chains of hops, in VASP, 3 runs (118 atoms): 5,555 to 40,836 s each on 32 vCPUs (AMD EPYC, Intel Xeon).", "the guest in the host's atoms' places, on the learned potential PET-MAD-S 1.6, 3 runs (118 atoms): 2,417 to 2,855 s each on 32 vCPUs (Intel Xeon).", "r²SCAN single points of the guest's gas or crystal, in VASP (2 atoms): 250 s on 16 vCPUs (Intel Xeon).", "PBEsol single points of the guest's gas or crystal, in VASP (2 atoms): 216 s on 16 vCPUs (AMD EPYC).", "RPBE single points of the guest's gas or crystal, in VASP (2 atoms): 210 s on 16 vCPUs (Intel Xeon)."]}